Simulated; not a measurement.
{"formula": "VWCr2", "space_group": "F-43m", "property": "magnetic ground state among collinear orders", "method": {"name": "r²SCAN", "program": "dft", "known_error": "On metals of V to Ni other than oxides and halides in our tests, it told rightly whether a magnet has a net moment or is an antiferromagnet in 82 of 96, made strong magnets' net moments 14% too large on average, and gave moments to 13 of 22 that have no magnetic order. Its competing phases and elements may have used any of our builds. Put on one zero, their energies agreed within 0.13 meV per atom in nine of ten, but about one magnetic run in fifty ended in another state."}, "notes": ["The moments are spins alone, and a site's is that within a sphere whose radius is about 0.4 of its atom's shortest bond.", "A label such as Cr1 counts that element's sites, in the structure's order.", "The values with spin–orbit coupling rest on a further run, with no atom moved and the spins started along c. All the others leave it out.", "The polarisation is averaged over about 0.1 eV, and is negative since it favours the spin of the negative moments.", "Moments that are too large can reverse the polarisation's sign, as they do in iron.", "r²SCAN puts the magnetic metals Cr, Fe and Co too low in energy beside many of their compounds, so one that has been made can seem unstable, most of all where that element is among its competing phases.", "r²SCAN can give a metal moments that are too large, or that the real one lacks, and can choose the wrong order."], "caution": "Some of these results are doubtful; see the notes after them.", "values": {"magnetic_order": "ferrimagnetic", "kind_of_order_is_decided_in_this_method": true, "net_moment_μB_per_formula_unit": 0.0, "site_moments_μB": {"V": 0.92, "W": -0.42, "Cr1": 1.5, "Cr2": -1.95}, "spin_polarisation_at_fermi_level_percent": -1, "with_spin_orbit": {"sizes_of_spin_moments_μB": {"V": 0.92, "W": 0.41, "Cr": {"from": 1.49, "to": 1.94}}}, "without_it_on_the_same_k_points": {"sizes_of_spin_moments_μB": {"V": 0.92, "W": 0.42, "Cr": {"from": 1.5, "to": 1.95}}}, "list_of_orders": [{"order": "the ground state's order (spins opposed in all of the Cr2–V pairs at 2.56 Å)", "energy_meV_per_magnetic_atom": -21}, {"order": "no moments", "energy_meV_per_magnetic_atom": 0}]}, "structure": {"cell": {"a": 5.984}, "sites": [["V", "4a", 0, 0, 0], ["W", "4c", 0.25, 0.25, 0.25], ["Cr", "4b", 0.5, 0.5, 0.5], ["Cr", "4d", 0.75, 0.75, 0.75]], "relaxed_in": "r²SCAN", "starting_structure": "a calculated one from the Open Quantum Materials Database"}, "ground_state": {"method": "r²SCAN", "program": "dft", "energy_above_hull_meV_per_atom": 141}, "notes_on_the_results": {"notes": ["By their coarse meshes of k-points, the list's energies can be several meV off.", "Spins are opposed in all of the Cr1–Cr2 pairs at 2.59 Å and in all of the Cr2–V pairs at 2.59 Å.", "No state is clearly lower than this one, of those found from 17 collinear starts. The list's distances and energies, per V or Cr atom, are from rougher runs with fewer k-points, on the structure relaxed from parallel spins. With the two compared states relaxed and with the full k-points, this state lies 33 meV per V or Cr atom below the state without moments."]}}